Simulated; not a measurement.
{"formula": "Tl5AsTe", "space_group": "P2_1/m", "property": "plasma frequency and Fermi velocity", "method": {"name": "r²SCAN+rVV10", "program": "The DFT code and BoltzTraP2 26.3.1", "known_error": "In our tests on 28 metals, its plasma frequencies missed the measured ones by 13% in the median and were mostly too high, most of all in the magnets Fe and FeSn, at 1.7 and 2.6 times the measured."}, "notes": ["BoltzTraP2 interpolated the bands from 341 irreducible k-points. The sums over the Fermi surface are at 300 K, without spin–orbit coupling. The plasma frequency is Drude's, unscreened. All electrons are taken to have one mean free path λ, which isn't calculated. Correlations that make electrons heavier are left out."], "caution": "Some of these results are doubtful; see the notes after them.", "values": {"plasma_frequency_eV": 1.14, "rms_fermi_velocity_1e5_m_per_s": 3.08, "resistivity_times_mean_free_path_1e-16_ohm_m2": 132, "lowest_plasma_frequency_eV": 0.85, "highest_plasma_frequency_eV": 1.32, "resistivity_times_mean_free_path_along_best_axis_1e-16_ohm_m2": 100, "resistivity_times_mean_free_path_along_worst_axis_1e-16_ohm_m2": 196}, "structure": {"cell": {"a": 8.135, "b": 4.504, "c": 12.235, "beta": 89.83}, "sites": [["Tl", "2e", 0.0616, 0.25, 0.1475], ["Tl", "2e", 0.3031, 0.25, 0.8204], ["Tl", "2e", 0.3816, 0.25, 0.3903], ["Tl", "2e", 0.6966, 0.25, 0.9653], ["Tl", "2e", 0.8198, 0.25, 0.4008], ["As", "2e", 0.4534, 0.25, 0.1563], ["Te", "2e", 0.9011, 0.25, 0.6531]], "relaxed_in": "r²SCAN+rVV10", "starting_structure": "a calculated one from the Alexandria database"}, "ground_state": {"method": "r²SCAN+rVV10", "program": "dft", "energy_above_hull_meV_per_atom": 38, "magnetic_order": "none"}, "notes_on_the_results": {"notes": ["The plasma frequency is 1.32 eV along b, 1.21 at 3° from c and 0.85 at 3° from the normal to the bc plane, with a root mean square of 1.14. On their own k-mesh, these sums have 0.17 states per eV and atom at the Fermi level.", "The resistivity times λ is 100 × 10⁻¹⁶ Ω m² along b, 132 at 3° from c and 196 at 3° from the normal to the bc plane, with a harmonic mean of 132.", "In this method it has few carriers, whose number rests on a slight overlap of the bands, so these figures are only rough.", "The remaining notes are on the crystal's structure and ground state.", "Spin–orbit coupling takes the ground state's density of states at the Fermi level from 0.17 to 0.21 per eV per atom."]}, "run_times": {"this_property": ["r²SCAN+rVV10 single point with band energies, 5 runs (14 atoms, 120 k-points): from 21 s (bands at 52 k-points) to 60 s (bands at 320 k-points) on 16 vCPUs (Intel Xeon), summing to 3.4 min.", "BoltzTraP2, band interpolation and Boltzmann transport, 3 runs (14 atoms, 6 bands): from 2 s (52 irreducible k-points) to 3 s (341 irreducible k-points) on 4 vCPUs (AMD EPYC), summing to 8 s.", "Together these used 54 vCPU-minutes."]}}